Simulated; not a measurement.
{"formula": "NbCr2", "space_group": "Fd-3m", "property": "surface energy and work function", "of": {"face": "(1 0 0)", "termination": "half a plane of Cr, with Nb at 0.86 Å beneath it as cut"}, "method": {"name": "r²SCAN on a slab", "program": "dft", "known_error": "In our r²SCAN tests, work functions were 0.2 eV too low on average and up to 0.7 (37 faces of 16 crystals), and five elements' mean surface energies within 21% of measurement; compounds' are untested."}, "notes": ["The slab has no spin, so any moment that Cr would take up at the face is left out.", "The surface stress is rough: in our test on one face of a metal, it went from 0.8 to 1.9 N/m with the mesh and the thickness.", "The cut leaves half of one plane on each side, and a face that ends in a whole plane can have very different values.", "The cut breaks 41.8 Nb–Cr (2.87 Å), 16.7 Cr–Cr (2.44 Å) and 8.4 Nb–Nb (2.99 Å) bonds per nm², for the two new faces together.", "The slab is bare and stoichiometric. A learned potential (PET-OMat) chose its cut and starting positions, from which r²SCAN relaxed it. A reconstruction may have been missed, and no other thickness was tried.", "The remaining notes are on the crystal's structure and ground state.", "r²SCAN puts the magnetic metals Cr, Fe and Co too low in energy beside many of their compounds, so one that has been made can seem unstable, most of all where that element is among its competing phases."], "values": {"surface_energy_J_per_m2": 3.35, "work_function_eV": 4.19, "tensile_surface_stress_averaged_over_directions_N_per_m": 4.3, "outer_atoms_move_out_from_slab_middle_A": {"Cr": -0.2}}, "structure": {"origin_choice": 2, "cell": {"a": 6.914}, "sites": [["Nb", "8a", 0.125, 0.125, 0.125], ["Cr", "16d", 0.5, 0.5, 0.5]], "relaxed_in": "r²SCAN", "starting_structure": "a measured one from the Crystallography Open Database", "slab": {"atoms": 60, "thickness_A": 17.3, "surface_cell": {"a": 4.89, "b": 9.78, "gamma": 90.0}}}, "ground_state": {"method": "r²SCAN", "program": "dft", "energy_above_hull_meV_per_atom": 151, "magnetic_order": "none"}, "notes_on_the_results": {"notes": ["Relaxing forms new Cr–Cr bonds of 1.82 Å in place of severed ones.", "Another cut of this face gives 3.37 J/m², as the mean of its two sides."]}, "run_times": {"this_property": ["The learned potential PET-OMat, first guess at the structure, which DFT may not use (6 atoms): 11 s on 4 vCPUs (Intel Xeon).", "The learned potential PET-OMat, screening and relaxations of candidate slabs, 4 runs (at most 112 atoms): from 42 s (1 face) to 2.9 min (7 faces) on 16 vCPUs (AMD EPYC), summing to 5.7 min.", "r²SCAN relaxation in a fixed cell, 7 runs (cell with vacuum): from 1.8 min (24 atoms, 64 k-points, 6 steps) to 36 min (60 atoms, 24 k-points, 8 steps) on 16 vCPUs, summing to 96 min.", "r²SCAN single point, 10 runs: from 41 s (24 atoms, 144 k-points, cell with vacuum) to 8.2 min (60 atoms, 48 k-points, cell with vacuum) on 16 vCPUs, summing to 26 min.", "r²SCAN single point, 3 runs (6 atoms): from 59 s (2,736 k-points) to 3.5 min (2,592 k-points) on 4 vCPUs, summing to 5.7 min.", "Together these used 35 vCPU-hours.", "These runs were for 7 cuts of its faces together."]}}